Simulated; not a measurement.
{"formula": "SnS2", "space_group": "P6_3mc", "property": "point defect", "of": {"defect": "F on S's site", "site": ["S", "2b", "1/3", "2/3", 0.3774]}, "method": {"name": "HSE06 supercell at one k-point, with the atoms held where r²SCAN+rVV10 left them after a search in PBEsol, and corrected for its size", "program": "VASP 6.6.1, with our DFT code for the band gap and the permittivities, and pydefect 0.10.1 for the correction", "known_error": "Twenty donors' levels were 0.13 eV from measured ones on average, but the eight deeper than 0.1 eV were 0.3 off and the worst 1.2."}, "notes": ["VASP then ran HSE06 on four of the defect's structures and on the perfect cell, with the atoms held. Those are the states that were stable in r²SCAN or might become so, and the hybrid hasn't tested any other charge. The valence-band top is the perfect cell's highest level, moved by r²SCAN's step from its k-point to the true top, and the gap of 2.2 eV is HSE06's by our DFT code. These values leave out spin–orbit coupling, which hardly changes the ground state's gap.", "Only the nearest neighbours are listed, so longer bonds may be left out.", "The remaining notes are on the crystal's structure and ground state.", "The gap in r²SCAN+rVV10 is typically 20 to 30% too narrow, by our tests."], "caution": "Some of these results are doubtful; see the notes after them.", "structure": {"cell": {"a": 3.661, "c": 11.943}, "sites": [["Sn", "2b", "1/3", "2/3", 0], ["S", "2a", 0, 0, 0.1227], ["S", "2b", "1/3", "2/3", 0.3774]], "relaxed_in": "r²SCAN+rVV10", "starting_structure": "a calculated one from the Materials Project"}, "values": {"host_band_gap_eV": 2.15, "stable_charges": [1, 0], "further_charges_may_be_stable": true, "transition_levels": [{"charges": "+1/0", "above_valence_band_eV": null, "below_conduction_band_eV": null}]}, "ground_state": {"method": "r²SCAN+rVV10", "program": "our DFT code", "energy_above_hull_meV_per_atom": 0, "magnetic_order": "none"}, "notes_on_the_results": {"notes": ["Charges from +1 to −1 were calculated, in a supercell of 54 atoms whose images lie 11.0 Å apart. There, at one mean-value k-point, away from Γ, VASP relaxed ten defect structures with PBEsol, and then, with r²SCAN+rVV10, the best at each charge that the defect held. A relaxation stops, often at its first step in the second functional, once it is predicted to gain under 4 meV more in the first or 8 meV in the second, and that gain is counted. One that runs out of steps may have up to 50 meV left. The size correction (after Kumagai and Oba) uses a static permittivity of 5.5 to 16.8 by axis. Of two sites it is on the one that is lowest at a charge of +1, by 0.01 eV in PBEsol. Its other charges were started only there, and on another site its levels may differ.", "As the Fermi level rises through the gap, the defect's charge goes from +1 to 0. (+1/0) isn't settled: at a charge of 0, the study in r²SCAN, with self-interaction taken out, traps its electron, and the hybrid binds it less than that study does, and by under 0.6 eV if at all, on a structure from that study. Whatever that state's energy, the charges +1 and −1 cross 2.14 eV above the valence-band top and 0.01 eV below the conduction-band bottom, so the donor level is at least that deep. It isn't known whether the defect can turn negative.", "Counting from the valence-band top, the study from r²SCAN+rVV10's energies, in the same gap, has (+1/0) at 1.77 eV. That study's energy at a charge of 0 isn't plain r²SCAN's, whose self-interaction tends to spread a carrier. The trapped electron's energy is taken from its orbital, as calculated in the same structure without that carrier. Not all of that study's levels are settled.", "At a charge of +1, it has 3 Sn at 2.34 to 2.47 Å, where S had 3 Sn at 2.57 Å, and lies 0.6 Å off the site.", "With self-interaction taken out, the study in r²SCAN traps an electron 0.38 eV from the conduction-band bottom, at a charge of 0. Methods can differ by half an eV or more on such a carrier, even on one structure.", "These further numbers aren't settled. A state at a charge of 0 isn't counted, since a carrier is bound less than in r²SCAN with its self-interaction taken out. If it is counted, then by HSE06's own states, at +1, 0 and −1, (+1/0) lies 0.12 eV below the conduction-band bottom.", "No starting structure put a second electron into the first one's distortion, so a state with two may lie lower than any here, which would deepen its level or add one."]}, "run_times": {"this_property": ["Our DFT code, r²SCAN single point, 2 runs (6 atoms): 9 s (98 k-points) and 13 s (400 k-points) on 4 vCPUs (Intel Xeon).", "Our DFT code, r²SCAN single point with band energies, 4 runs (6 atoms): from 7 s (192 k-points, bands at 4 k-points) to 19 s (98 k-points, bands at 64 k-points) on 4 vCPUs, summing to 45 s.", "Our DFT code, HSE06 single point with band energies (6 atoms, 98 k-points, bands at 4 k-points): 38 s on 16 vCPUs (AMD EPYC).", "Our DFT code, r²SCAN DFPT Γ-point phonons, permittivity and Born charges with their ground state (6 atoms, 192 k-points, further k-points of its own for the field's response): 18 s on 16 vCPUs (AMD EPYC).", "pydefect, finite-size charge corrections, 15 runs: 2 to 5 s each on 4 vCPUs (AMD EPYC), summing to 43 s.", "Its runs, timed or not, include those on the perfect crystal, and the semilocal search for the defect's structures."]}}